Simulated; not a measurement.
{"formula": "Ni8SiB2", "space_group": "C2/m", "property": "optical response and colour of a metal", "method": {"name": "r²SCAN", "program": "dft", "known_error": "In our tests on 21 metals, its reflectance near 633 nm missed the measured one by 4 percentage points in the median, but by 19 to 28 in copper, TiN and AuAl₂, and in an earlier test by 38 in VN."}, "notes": ["The spectrum is that of independent particles, without local fields or spin–orbit coupling. The free electrons' damping isn't calculated, but taken as 0.1 eV. The transitions between bands are smeared by 0.1 eV, and their lifetimes, which would smooth peaks and dips, are left out.", "A reflectance is a flat surface's at normal incidence, and the colour is that of its mirror reflection in daylight. They and ε are means over polarisations. The film is free-standing and has that mean ε, and the sunlight is AM1.5G. The sphere is far smaller than the wavelength, and a value for a range is a mean over photon energy.", "The lowest plasmon is taken as the first energy at which ε₁ rises through zero with an ε₂ under 2, or under 5 if that zero is sharp. The strongest peak of energy loss can lie far higher. Over 8 eV ε₁ often grazes zero, so the plasmon can be many eV wide, and another zero could have counted. Its energy hasn't been tested against measurement."], "structure": {"cell": {"a": 6.241, "b": 9.211, "c": 3.868, "beta": 105.75}, "sites": [["Ni", "4g", 0, 0.2453, 0], ["Ni", "4i", 0.3862, 0, 0.1944], ["Ni", "8j", 0.1998, 0.1292, 0.5867], ["Si", "2a", 0, 0, 0], ["B", "4h", 0, 0.3164, 0.5]], "relaxed_in": "r²SCAN", "starting_structure": "a calculated one from the Alexandria database"}, "values": {"unscreened_plasma_energy_of_free_electrons_eV": 3.62, "least_unscreened_plasma_energy_over_polarisations_eV": 3.39, "polarisation_of_plasmon_and_onset": "in the direction in which the crystal conducts best", "lowest_plasmon_eV": 16.51, "interband_onset_eV": null, "reflectance_percent": {"450 nm": 51, "550 nm": 56, "633 nm": 61, "650 nm": 62}, "permittivity_at_633_nm": {"ε1": -7.4, "ε2": 17}, "interband_ε2": {"0.5 eV": 109, "0.75 eV": 64, "1 eV": 45, "1.25 eV": 32, "1.5 eV": 25, "2 eV": 16, "3 eV": 9.4, "5 eV": 8.7}, "plasmonic_quality_−ε1/ε2_at_633_nm": 0.44, "colour_CIELAB": {"L*": 80, "a*": 1, "b*": 6, "C*": 6}, "sunlight_absorbed_by_an_opaque_piece_percent": 36, "daylight_through_a_10_nm_film_percent": 28, "width_of_hyperbolic_range_eV": 0.0, "absorption_of_a_small_sphere_in_water_um2_per_um3": {"400 to 700 nm": 21, "700 to 1350 nm": 4.5}, "mean_interband_ε2_from_800_to_2500_nm": 50}, "ground_state": {"method": "r²SCAN", "program": "dft", "energy_above_hull_meV_per_atom": 57, "magnetic_order": "none"}, "notes_on_the_results": {"notes": ["The free electrons' plasma energy is 3.62 eV (3.9 at 24° from c, 3.5 at 40° from a and 3.4 along b). The plasmon is given for light polarised in the direction in which the crystal conducts best. That polarisation's ε₁ first rises through zero at 3.88 eV, but with an ε₂ of 7.7 that is too damped to count as a plasmon. The lowest zero that is sharp, or has little loss, is the plasmon at 16.51 eV.", "For light polarised in the direction in which the crystal conducts best, the ε₂ of the transitions between bands is already over 1 at 0.3 eV, the lowest energy that is looked at, so no onset is given. A clear window, in which it stays under 1 just above the plasmon, is looked for only where the plasmon lies under 5 eV.", "The absorption of a small sphere of it in water has no strong, clear peak between 0.5 and 5 eV, but rises to 48 μm² per μm³ by 5 eV. The sphere's plasmon needs ε₁ near −3.5 and a small ε₂.", "From 3.07 eV to 3.89 eV, ε₁ is negative for one polarisation and positive for another, and that is the widest of several such stretches. But to count as hyperbolic it has to be larger in size than ε₂ in both, and no such range is 0.05 eV wide. Within that stretch it comes nearest at 3.36 eV, where ε is −1.4 + 7.7i nearly perpendicular to the bc plane and 1.1 + 9.9i along b."]}, "run_times": {"this_property": ["r²SCAN single point with independent-particle optics (11 atoms, 588 k-points, 294-point k-mesh for the optics, 156 bands, k·p interpolation between the k-points): 78 s on 16 vCPUs (Intel Xeon)."]}}